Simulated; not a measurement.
{"formula": "CuFe2Rh3S8", "space_group": "R3m", "property": "lattice thermal conductivity", "of": {"temperature_K": 600}, "method": {"name": "the phonons' Boltzmann equation with three-phonon, four-phonon and isotope scattering but none by spins, and wave-like tunnelling between branches, on forces from r²SCAN", "program": "The DFT code, phono3py 4.13 and FourPhonon 1.3, with our own scripts for the force constants", "known_error": "In our test of r²SCAN near 300 K on 44 crystals that are bonded in three dimensions, it lay typically 13% above single crystals' measured values and 50% above polycrystals', and one in ten was off by a factor of 2. None of those was a metal or a magnet, or held hydrogen."}, "notes": ["The crystal is taken as perfectly ordered, and any mixing of its elements on one kind of site, as in a solid solution, would usually lower the conductivity, and greatly if their masses differ widely.", "The conductivity is a mean over directions, for the perfect lattice as it is at 0 K, whether or not that survives to this temperature.", "The forces are those of the ferrimagnetic state that was calculated, at 0 K. Heat that the spins carry is left out, and so is their scattering of phonons. That scattering would lower the lattice's part, above all where the spins are disordered. In our test at 300 K, MnF₂, MnO and MnTe, and NiO and Fe₂O₃ with a U, came out at 0.7 to 1.4 times their measured conductivities, but Cr₂O₃ at 3.4 times.", "The strongest bonds set the cubic forces' share, which says little of a loosely held atom.", "The carriers' medians are weighted by the heat that each mode carries, and that of the free path needn't be the product of the other two. These medians follow whichever modes still carry the heat, so more scattering can raise them.", "Branches are counted from the lowest at each wavevector.", "The phonons' mesh has 729 wavevectors, and a listed mode's share of the heat is that of all its equivalent wavevectors together. The modes nearest Γ also stand for the longer waves that the mesh misses, so their shares, and those of the lowest frequencies, depend on the mesh.", "Tunnelling between branches is in the conductivity, and is left out of the shares of the heat and of the medians.", "An element's sites are numbered in the order in which the structure lists them.", "The heat capacity and the diffusivity too are the vibrations' alone.", "Wavevectors q are in the reciprocal axes of the conventional cell.", "The remaining notes are on the crystal's structure and ground state.", "r²SCAN's large moments can open a gap in a chalcogenide or pnictide of Fe, Co or Ni that is really a metal, as FeSe is, though a real gap may also be over twice as wide.", "r²SCAN can choose the wrong magnetic order, or give one to a crystal that really has none."], "caution": "Some of these results are doubtful; see the notes after them.", "structure": {"cell": {"a": 7.048, "c": 16.638}, "sites": [["Cu", "3a", 0, 0, 0], ["Fe", "3a", 0, 0, 0.2424], ["Fe", "3a", 0, 0, 0.6398], ["Rh", "9b", 0.168, 0.832, 0.4563], ["S", "3a", 0, 0, 0.3821], ["S", "3a", 0, 0, 0.8636], ["S", "9b", 0.1601, 0.8399, 0.7129], ["S", "9b", 0.1785, 0.8215, 0.205]], "relaxed_in": "r²SCAN", "starting_structure": "a calculated one from the Alexandria database"}, "values": {"conductivity_W_per_m_K": 4.5, "conductivity_by_axis_W_per_m_K": {"a": 5.0, "b": 5.0, "c": 3.5}, "isotopically_pure_conductivity_W_per_m_K": 4.5, "conductivity_in_100_nm_grains_W_per_m_K": 2.7, "conductivity_by_axis_within_one_100_nm_grain_W_per_m_K": {"a": 3.0, "b": 3.0, "c": 2.0}, "frequency_below_which_heat_is_carried_in_100_nm_grains_cm-1": {"50%": 63, "90%": 126}, "percent_of_heat_by_the_lowest_three_branches_in_100_nm_grains": 83, "lattice_thermal_diffusivity_mm2_per_s": 1.9, "isochoric_heat_capacity_MJ_per_m3_K": 2.35, "heat_carriers": {"median_free_path_nm": 58, "median_speed_km_per_s": 2.9, "median_lifetime_ps": 15, "percent_of_heat_capacity_that_carries_half_the_heat": 0.42}, "frequency_below_which_heat_is_carried_cm-1": {"50%": 49, "90%": 97}, "percent_of_heat_by_frequency_cm-1": {"0 to 20": 15, "20 to 40": 28, "40 to 60": 20, "60 to 80": 21, "80 to 100": 6, "100 to 120": 3, "120 to 140": 2, "over 140": 5}, "percent_of_heat_by_branch": {"1": 30, "2": 33, "3": 27, "4": 2, "5": 1, "6": 1, "7 to 42": 6}, "modes_that_carry_the_most_heat": [{"branch": 3, "at": "q = (1/9, 0, 0)", "equivalent_wavevectors": 6, "frequency_cm-1": 36, "speed_km_per_s": 5.8, "lifetime_ps": 38, "percent_of_heat": 7.0}, {"branch": 2, "at": "q = (1/9, 0, 0)", "equivalent_wavevectors": 6, "frequency_cm-1": 19, "speed_km_per_s": 3.0, "lifetime_ps": 120, "percent_of_heat": 6.3}, {"branch": 1, "at": "q = (1/9, 0, 0)", "equivalent_wavevectors": 6, "frequency_cm-1": 18, "speed_km_per_s": 2.9, "lifetime_ps": 110, "percent_of_heat": 5.2}, {"branch": 2, "at": "q = (0, 1/9, 1/3)", "equivalent_wavevectors": 6, "frequency_cm-1": 27, "speed_km_per_s": 2.9, "lifetime_ps": 57, "percent_of_heat": 2.6}, {"branch": 1, "at": "q = (1/9, 0, 1/3)", "equivalent_wavevectors": 6, "frequency_cm-1": 26, "speed_km_per_s": 2.9, "lifetime_ps": 54, "percent_of_heat": 2.5}, {"branch": 3, "at": "q = (1/9, 0, 1/3)", "equivalent_wavevectors": 6, "frequency_cm-1": 49, "speed_km_per_s": 5.3, "lifetime_ps": 17, "percent_of_heat": 2.5}, {"branch": 1, "at": "q = (0, 1/9, 1/3)", "equivalent_wavevectors": 6, "frequency_cm-1": 27, "speed_km_per_s": 2.9, "lifetime_ps": 55, "percent_of_heat": 2.5}, {"branch": 3, "at": "q = (0, 1/9, 1/3)", "equivalent_wavevectors": 6, "frequency_cm-1": 49, "speed_km_per_s": 5.3, "lifetime_ps": 15, "percent_of_heat": 2.2}], "heat_capacity_weighted_anharmonic_linewidth_percent_of_frequency": 2.2, "cubic_forces_at_classical_thermal_displacements_percent_of_harmonic": 24, "four_phonon_percent_of_heat_carrying_phonons_scattering": 10, "tunnelling_percent_of_conductivity": 5}, "ground_state": {"method": "r²SCAN", "program": "dft", "energy_above_hull_meV_per_atom": 11, "magnetic_order": "ferrimagnetic"}, "notes_on_the_results": {"notes": ["The force constants were fitted to the forces in 100 randomly displaced supercells, without the long-range forces of Born charges, which couldn't be calculated.", "The conductivity would be 11% higher without four-phonon scattering, and 1% lower in the relaxation-time approximation.", "Our own correction for the longest sound waves, which phono3py's mesh samples poorly, gives 15% of the conductivity.", "The grains' walls are taken to scatter every phonon. The conductivity in grains includes 0.22 W/(m K) of tunnelling, which was calculated again with the walls' scattering added to the modes' widths. The values by axis within one grain include tunnelling.", "Tunnelling isn't calculated again for the mean values without four-phonon scattering and with one isotope of each element, but is held at 0.21 W/(m K).", "By the fitted force constants, the lowest optical mode at Γ is 101 cm⁻¹, moving the atoms mostly perpendicular to c, with 39% of its kinetic energy on Fe (39% on Fe2), 25% on Cu, 19% on S (13% on S3) and 16% on Rh; and the lowest mode of the waves that double the cell, at q = (0, 0, 3/2), is 66 cm⁻¹, moving the atoms mostly perpendicular to c, with 50% of its kinetic energy on Rh, 32% on S (14% on S3) and 10% on Cu. A mode can be low because its atoms are heavy, so these shares needn't show which atom is held most loosely.", "A separate calculation of its harmonic spectrum, by frozen waves, found no imaginary mode at its own wavevectors.", "The remaining notes are on the crystal's structure and ground state.", "The crystal's relaxation moved far from the starting structure."]}, "run_times": {"this_property": ["Drawing of randomly displaced supercells: 2 s on 4 vCPUs (AMD EPYC).", "r²SCAN single point, 104 runs (spin-polarised): from 29 s (56 atoms, 16 k-points) to 2.8 min (70 atoms, 40 k-points) on 16 vCPUs (AMD EPYC), summing to 2.2 h.", "PBEsol+U single point, 16 runs (14 atoms, spin-polarised): from 16 s (24 k-points, light settings) to 61 s (48 k-points) on 4 vCPUs (AMD EPYC), summing to 8.1 min.", "PBEsol+U search for the lowest filling of the orbitals, 3 runs (14 atoms, 16 k-points, spin-polarised, light settings): 20 s to 3.6 min each on 4 vCPUs (AMD EPYC), summing to 4.5 min.", "PBEsol+U relaxation, 4 runs (14 atoms, spin-polarised): from 65 s to 88 s (both of those: 189 k-points, 5 steps) on 16 vCPUs (AMD EPYC), summing to 5.1 min.", "PBEsol+U single point with band energies, 3 runs (14 atoms, 392 k-points, spin-polarised): from 40 s (bands at 74 k-points) to 68 s (bands at 290 k-points) on 16 vCPUs (AMD EPYC), summing to 2.6 min.", "phono3py and FourPhonon, phonon Boltzmann transport with three-phonon scattering and randomly sampled four-phonon processes, after a fit of force constants to given forces (14 atoms, 729 three-phonon q-points): 5.1 min on 16 vCPUs (AMD EPYC).", "Together these used 39 vCPU-hours."]}}